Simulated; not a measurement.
{"formula": "Bi4Ge3O12", "space_group": "I-43d", "property": "quasiparticle band gap", "method": {"name": "G₀W₀ from r²SCAN, without phonons or spin–orbit coupling, but for the values that name the coupling", "program": "dft", "known_error": "In our tests on nine simple compounds of Tl, Pb or Bi, G₀W₀ from r²SCAN was 0.3 eV too wide on average with spin–orbit coupling."}, "notes": ["For the gap with spin–orbit coupling, each band edge is moved as the coupling moves it in r²SCAN.", "Excitons absorb light below this gap: by some tens of meV in a covalent semiconductor, by up to several tenths of an eV in an oxide, and by 1 to 4 eV where molecular ions or separate groups, such as NO₂⁻ or VO₄³⁻, hold them.", "The DFT code gives the quasiparticle levels, and our own scripts extrapolate them in plane waves and k-points and interpolate them onto a denser mesh of k-points.", "Coordinates of k are in the reciprocal axes of the conventional cell."], "caution": "The crystal's structure or ground state is in some doubt; see the notes after the results.", "structure": {"cell": {"a": 10.543}, "sites": [["Bi", "16c", 0.0865, 0.0865, 0.0865], ["Ge", "12a", 0.375, 0, 0.25], ["O", "48e", 0.0383, 0.1237, 0.6804]], "relaxed_in": "r²SCAN", "starting_structure": "a measured one from the Crystallography Open Database"}, "values": {"band_gap_eV": 5.63, "gap_type": "indirect, but nearly direct", "valence_top_at": "H", "conduction_bottom_at": "near k = (0.5, 0, 0)", "least_direct_gap_eV": 5.67, "least_direct_gap_at": "near k = (0.8, 0, 0)", "numerical_error_eV": 0.08, "quasiparticle_weight_at_valence_top": 0.78, "quasiparticle_weight_at_conduction_bottom": 0.83, "gap_between_the_same_states_in_r²SCAN_eV": 4.19, "gap_between_the_same_states_with_bare_exchange_eV": 11.9, "band_gap_with_spin_orbit_eV": 5.17, "conduction_bottom_with_spin_orbit_at": "near k = (0.79, 0.21, 0.17)", "least_direct_gap_with_spin_orbit_eV": 5.22}, "measured": ["Measured: band gap 4.1 eV (eulytite, 298 K, approximate value).", "Measured: band gap 4.1 eV (eulytite, 298 K, approximate)."], "ground_state": {"method": "r²SCAN", "program": "dft", "energy_above_hull_meV_per_atom": 0, "band_gap_eV": 4.18, "band_gap_with_spin_orbit_eV": 3.71, "magnetic_order": "none"}, "notes_on_the_results": {"notes": ["At their nearest, the two edges' k-points lie 0.30 Å⁻¹ apart.", "On 16 k-points, with the screening and the empty bands cut off at 100 eV, G₀W₀'s gap is an unconverged 5.30 eV. Extrapolating the mesh, from 8 and 16 points, changes that by 0.00 eV. Extrapolating the basis, by runs with harder PAW files and cutoffs of up to 260 eV on a coarser mesh, and by a remainder that is fitted to higher cutoffs in small cells, changes it by +0.34 eV. The numerical error is about ±0.08 eV, mostly from the basis.", "The remaining notes are on the crystal's structure and ground state.", "The ground state's band edges weren't searched for again with spin–orbit coupling, so its gap with that may be too wide."]}, "run_times": {"this_property": ["G₀W₀@r²SCAN quasiparticle energies with their ground state, 3 runs (38 atoms): from 40 s (2×2×2 k-mesh, 1,505 bands, 100 eV screening cutoff) to 2.2 min (16 k-points, 1,505 bands, 100 eV screening cutoff) on 16 vCPUs (AMD EPYC), summing to 3.9 min.", "G₀W₀@r²SCAN quasiparticle energies with their ground state, 2 runs (38 atoms, 1 k-point): 24 s (1,505 bands, 100 eV screening cutoff) and 54 s (1,638 bands, 105 eV screening cutoff) on 4 vCPUs (AMD EPYC).", "G₀W₀@r²SCAN quasiparticle energies with their ground state (38 atoms, 1 k-point, 5,784 bands, 260 eV screening cutoff): 58 s on 60 vCPUs (AMD EPYC).", "r²SCAN+SOC single point with band energies (38 atoms, 3×3×3 k-mesh, with a search for the band edges over many further k-points): 46 s on 16 vCPUs (AMD EPYC).", "r²SCAN single point with band energies (38 atoms, 3×3×3 k-mesh, bands at 2 k-points): 11 s on 4 vCPUs (AMD EPYC).", "Together these used 2.3 vCPU-hours."]}}